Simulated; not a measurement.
{"material": "amorphous Hf₀.₆Ti₀.₄O₁.₄₅N₀.₃₆ on monolayer MoS₂", "family": "amorphous insulators on monolayer channels", "design": {"channel": "MoS2", "host": "Hf", "guest": "Ti", "share": 0.4, "nitrogen": 0.2}, "what": "band alignment of amorphous Hf₀.₆Ti₀.₄O₁.₄₅N₀.₃₆ and monolayer MoS₂, as the mean of 16 stacks", "method": "A stack is periodic, with one perfect trigonal prismatic sheet of 12 formula units between the two faces of a film of the insulator. The film was melted and quenched alone by the learned potential PET-MAD, with every mass set to 25 u, and four hydrogens on each face, which extra anions balance (two H₂O in an oxide). Restraints kept it within 21 Å, the anions apart, and each hydrogen on an anion near its face. That potential, with D3's dispersion, laid the sheet on the film and set the stack's height. Then r²SCAN+rVV10 relaxed its atoms for up to about eight steps at Γ, and r²SCAN at one other k-point lined up the sheet and the film's middle by the potentials at their atoms. The insulator's edges are medians over 6 cells of the glass alone, which PET-MAD quenched and r²SCAN relaxed. They are from PBE0 with 1/ε∞ of exact exchange, in one snapshot of PET-MAD's zero-point and 300 K vibrations. The sheet is cut from the 2H crystal, as r²SCAN+rVV10 relaxes that. Its edges are the free sheet's in HSE06, each moved as spin–orbit coupling moves r²SCAN's. The code is our DFT code, but for the crystal, the spin–orbit shifts and the glass's ε∞, which are VASP's. The optical permittivity is from r²SCAN in VASP.", "check_against_measurements": {"summary": "This method failed its check, against 20 barriers for holes by photoemission on MoS₂ and WS₂ of one or more layers. A change of insulator was 1.31 eV off (root mean square), where 0.5 was allowed and predicting no change gives 1.28. The values were 1.0 eV off, and the worst, one each of TiO₂ and ZnO, 2.5 eV. Three changes of channel on silica were 0.95 eV off, against 0.57. Six conduction edges by internal photoemission were from 0.4 eV too low to 1.4 eV too high. These figures are from before hydrogen was tethered to the anions in the melt. The channel's gap, which the barrier for electrons subtracts, is unchecked, as are the density, the permittivity and the bonds.", "properties": {}}, "caveats": ["The barriers rest on the dipoles of the film's faces, which the potential and the assumed amount of hydrogen set, and the standard errors leave that out. The potential feels no long-range field, and nothing keeps a film unpolarised. So a stack's barriers are for the film's middle, between faces whose own can differ by 2 eV. An insulator that is grown on a sheet may meet it quite differently, and its screening of the sheet's gap isn't included.", "A stack has a gap if r²SCAN gives it over 0.3 eV at its one k-point. The others are averaged in, and the mean is unsound if they are the majority.", "By our own rule, a cell is partly crystallised if its cations' strongest Bragg peak is over half a perfect crystal's. Glassy ones have 0.15 to 0.4 of it, and some lie between.", "The hybrid's gaps of these glasses can miss those of real films by about 2 eV either way. Silica's is 9.9 eV against a measured 8.9 (Afanas'ev and Stesmans, 2000).", "The quick quench leaves defects in some films, such as molecules of water, or silicon with under four anions."], "against_photoemission": "This very pair wasn't compared. In the check's Hf₀.₆₄Al₀.₃₆O₁.₈₂ on multilayer MoS₂, the barrier for holes is 0.34 eV below one group's measured value. In the check's HfO₂ on multilayer MoS₂, the barrier for holes is 0.19 eV above the median of 2 series of measurements (whose values span 0.2 eV). Nitrogen moves the valence edge, and this design may miss by another amount.", "percent_of_stacks_with_a_gap": 100.0, "channel_gap_ev": 2.088, "values": {"electron_barrier_ev": 1.142, "hole_barrier_ev": 0.796, "insulator_gap_ev": 4.027, "density_g_cm3": 7.162, "optical_permittivity": 5.136}, "standard_errors_of_sampling": {"electron_barrier_ev": 0.072, "hole_barrier_ev": 0.091, "insulator_gap_ev": 0.07, "density_g_cm3": 0.048, "optical_permittivity": 0.038}, "standard_deviation_between_stacks_ev": 0.251, "with_the_glass_edges_from": {"r2scan": {"electron_barrier_ev": 0.589, "hole_barrier_ev": 0.294}, "hse06": {"electron_barrier_ev": 1.117, "hole_barrier_ev": 0.792}, "dielectric_dependent_pbe0_at_rest": {"electron_barrier_ev": 1.282, "hole_barrier_ev": 0.917}}, "partly_crystallised_but_counted_with_the_rest": {"stacks": "0 of 16", "cells_of_the_glass": "0 of 6"}, "estimate_for_four_sheets": {"how": "No such stack was calculated. Four free sheets' edges are placed by the potentials at their outermost sheet's atoms, in the monolayer's line-up. They are from a 6×6 k-mesh, which can widen the gap by about 0.1 eV.", "electron_barrier_ev": 1.15, "hole_barrier_ev": 1.336, "channel_gap_ev": 1.541}, "definitions": "The barrier for holes is the channel's valence edge less the insulator's, and that for electrons is the insulator's conduction edge less the channel's. By our own rule, the glass's valence edge passes over one filled level for every 20 anions, which in oxides usually puts it 0.2 to 0.7 eV under the highest, and with nitrogen can put it further. Its conduction edge passes over up to as many empty levels that are spread over fewer than ten atoms.", "run_times": ["r²SCAN and HSE06 on the channel in our DFT code, 2 runs (3 to 12 atoms): 8 to 30 s each on 16 vCPUs (AMD EPYC, Intel Xeon).", "melt, quench and vibrations of the glass with PET-MAD, 6 runs (104 atoms): 2,170 to 2,314 s each on 4 vCPUs (AMD EPYC).", "r²SCAN relaxation of the glass in our DFT code, 6 runs (104 atoms): 270 to 651 s each on 16 vCPUs (AMD EPYC, Intel Xeon).", "levels of the glass in our DFT code, once with HSE06 and twice with dielectric-dependent PBE0, 6 runs (104 atoms): 491 to 787 s each on 16 vCPUs (AMD EPYC).", "melt and quench of the film with PET-MAD, 16 runs (124 atoms): 1,857 to 2,975 s each on 4 vCPUs (AMD EPYC).", "relaxation of the sheet on the film with PET-MAD and D3, 16 runs (160 atoms): 439 to 855 s each on 4 vCPUs (AMD EPYC).", "r²SCAN+rVV10 relaxation of the stack in our DFT code, 16 runs (160 atoms): 104 to 198 s each on 16 vCPUs (AMD EPYC, Intel Xeon)."]}